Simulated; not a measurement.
{"formula": "Cs3Ho2Br9", "space_group": "R-3c", "property": "dielectric response", "method": {"name": "r²SCAN perturbation theory for the field, and r²SCAN+rVV10 finite displacements for the vibrations, at 0 K", "program": "our DFT code", "known_error": "In our tests against measurements, in r²SCAN, electronic permittivities of main-group and closed-shell compounds were typically 4% too high (65 crystals), and static ones under 20 were 4% off (85, mostly measured at room temperature), but no tested crystal had 4f in the core without being an oxide."}, "notes": ["The indices and the reflectance, at normal incidence, hold well below the gap and above the vibrations, and the polarisability is by Clausius and Mossotti's relation. A single permittivity is a mean over directions, and the single index and the reflectance follow from the mean electronic permittivity. The principal indices are listed lowest first, and the birefringence is their spread.", "Tensors have x along a and y in the plane of a and b, and a Born tensor is that of the atom at its site's listed position, with a row for each direction of the field. An element's sites are numbered in the structure's order.", "The listed frequencies are harmonic, at Γ and transverse, with each degenerate set given once. Stability away from Γ wasn't calculated.", "The remaining notes are on the crystal's structure and ground state.", "Ho is calculated as trivalent, with its 4f electrons held in the core, so their moment and levels are left out. Its PAW file is pslibrary's, regenerated with an added f projector that was set by agreement with VASP.", "The gap in r²SCAN+rVV10 is usually too narrow, but the 4f levels that are left out, above all Pr's and Tb's, can really lie inside a wide gap, and make the real one narrower still."], "structure": {"cell": {"a": 13.473, "c": 19.093}, "sites": [["Cs", "18e", 0.3381, 0, 0.25], ["Ho", "12c", 0, 0, 0.1496], ["Br", "18e", 0.8411, 0, 0.25], ["Br", "36f", 0.0061, 0.1794, 0.4154]], "relaxed_in": "r²SCAN+rVV10", "starting_structure": "a measured one from the Crystallography Open Database"}, "values": {"static_permittivity": 6.78, "electronic_permittivity": 3.13, "ionic_permittivity": 3.66, "refractive_index": 1.77, "principal_refractive_indices": [1.766, 1.77, 1.77], "birefringence": 0.004, "reflectance_below_the_gap": 0.077, "electronic_polarisability_Å3_per_formula_unit": 49.6, "static_permittivity_tensor": [[6.8, 0, 0], [0, 6.8, 0], [0, 0, 6.75]], "electronic_permittivity_tensor": [[3.13, 0, 0], [0, 3.13, 0], [0, 0, 3.12]], "born_charges_e": [{"site": "Cs", "mean": 1.38, "tensor": [[1.39, 0, 0], [0, 1.4, 0.02], [0, -0.03, 1.34]]}, {"site": "Ho", "mean": 3.22, "tensor": [[3.13, -0.01, 0], [0.01, 3.13, 0], [0, 0, 3.4]]}, {"site": "Br1", "mean": -1.19, "tensor": [[-1.42, 0, 0], [0, -0.7, 0], [0, 0, -1.45]]}, {"site": "Br2", "mean": -1.17, "tensor": [[-0.98, 0.33, 0.22], [0.32, -1.44, -0.41], [0.28, -0.51, -1.08]]}], "infrared_active_frequencies_cm-1": [39, 39, 42, 46, 50, 52, 53, 58, 58, 68, 68, 73, 77, 94, 117, 138, 140, 177, 189, 194], "permittivity_that_each_adds": [0.0, 0.0, 0.13, 0.25, 0.22, 1.36, 0.15, 0.05, 0.03, 0.0, 0.36, 0.0, 0.12, 0.08, 0.0, 0.05, 0.31, 0.11, 0.32, 0.1], "other_optical_frequencies_cm-1": [25, 30, 33, 39, 40, 44, 45, 48, 48, 49, 52, 56, 56, 59, 59, 64, 64, 71, 75, 76, 84, 92, 92, 94, 118, 135, 145, 162, 164, 179, 184, 193, 197, 198], "highest_polar_longitudinal_frequency_cm-1": 210}, "ground_state": {"method": "r²SCAN+rVV10", "program": "our DFT code", "energy_above_hull_meV_per_atom": 0, "magnetic_order_without_4f_moments": "none"}, "notes_on_the_results": {"notes": ["Of the 3.66 that the ions add to the mean permittivity, 1.36 comes from the vibration at 52 cm⁻¹ (kinetic energy 67% Cs and 29% Br), 0.36 from that at 68 cm⁻¹ (78% Br and 12% Ho) and 0.32 from that at 189 cm⁻¹ (58% Br and 42% Ho). The lowest vibration that adds 0.1 or more is at 42 cm⁻¹ (91% Cs), and adds 0.13. The polar vibrations' mean frequency, weighted by what each adds and taken over inverse squares, is 60 cm⁻¹.", "The lowest optical vibration's kinetic energy is 95% Br, and the highest one's 70% Br and 30% Ho.", "The structure's symmetry forbids piezoelectricity."]}, "run_times": {"this_property": ["Our DFT code, r²SCAN+rVV10 finite-difference Γ-point phonons with their ground state (28 atoms, 3×3×3 k-mesh): 20 min on 16 vCPUs (AMD EPYC).", "Our DFT code, r²SCAN DFPT permittivity and Born charges with their ground state (28 atoms, 3×3×3 k-mesh): 4.1 min on 16 vCPUs (AMD EPYC).", "Together these used 6.4 vCPU-hours."]}}